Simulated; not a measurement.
{"formula": "ScFe4Al8", "space_group": "I4/mmm", "property": "core-level shift in X-ray photoemission", "of": {"line": "Al 2p", "reference": "aluminium, in space group 225"}, "method": {"name": "r²SCAN without spin–orbit coupling, with a core electron lifted to the Fermi level on one atom in a supercell of 39 atoms, and the valence electrons relaxed (ΔSCF). Our own script subtracts the reference crystal's result", "program": "VASP 6.6.1", "known_error": "Our only tests on magnets were ten lines of Fe, Co, Ni, NiO, Co₃Sn₂S₂, CuBi₂O₄ and VN (to which r²SCAN gives moments), of which divalent Cu's lay 1.5 eV below the measured one, and the others from 0.7 below to 0.4 above, while in ionic oxides without moments most lines were about 1 eV too high."}, "notes": ["The sites of Al are numbered as the structure lists them, and a value without a site is the mean over its atoms.", "A positive shift is a higher binding energy than the reference's. The initial-state part is from the level's depth in the ground state, and the screening part is positive where the hole is screened less well than in the reference. Satellites, vibrations and surfaces are left out.", "The level's depth is from the crystal's own cell, and the screening part from two runs of the supercell with the same settings, with the hole and without. There the hole's atom is a species of its own, and the others may have softer PAW files.", "The reference was calculated at its measured structure.", "The remaining notes are on the crystal's structure and ground state.", "r²SCAN can give a metal moments that are too large, or that the real one lacks, and can choose the wrong order."], "values": {"binding_energy_from_the_fermi_level_eV": 72.1, "binding_energy_shift_eV": -0.6, "initial_state_part_eV": -0.85, "screening_part_eV": 0.26, "binding_energy_from_the_fermi_level_by_site_eV": {"Al1": 72.21, "Al2": 71.99}, "binding_energy_shift_by_site_eV": {"Al1": -0.49, "Al2": -0.71}, "initial_state_part_by_site_eV": {"Al1": -0.68, "Al2": -1.02}, "screening_part_by_site_eV": {"Al1": 0.2, "Al2": 0.31}, "counted_from": "the Fermi level", "reference_counted_from": "the Fermi level"}, "structure": {"cell": {"a": 8.609, "c": 4.97}, "sites": [["Sc", "2a", 0, 0, 0], ["Fe", "8f", 0.25, 0.25, 0.25], ["Al", "8i", 0.3375, 0, 0], ["Al", "8j", 0.2815, 0.5, 0]], "relaxed_in": "r²SCAN", "starting_structure": "a calculated one from the Materials Project"}, "ground_state": {"method": "r²SCAN", "program": "our DFT code", "energy_above_hull_meV_per_atom": 0, "magnetic_order": "ferromagnetic"}, "notes_on_the_results": {"notes": ["The spins were started in the crystal's ferromagnetic order. The reference, aluminium, is calculated with no moments allowed, so any shift includes what the moments themselves do."]}, "run_times": {"this_property": ["VASP, r²SCAN ground state with its core levels, 2 runs: 12 s (1 atom, 23×23×23 k-mesh) and 6.3 min (13 atoms, 500 k-points, spin-polarised) on 16 vCPUs.", "VASP, r²SCAN ΔSCF core-level binding energy from a ground state and a core-hole run, 3 runs: from 77 s (27 atoms, 4×4×4 k-mesh) to 18 min (39 atoms, 75 k-points, spin-polarised) on 16 vCPUs (AMD EPYC), summing to 31 min.", "Together these used 9.9 vCPU-hours.", "Its runs, timed or not, include those on its reference."]}}